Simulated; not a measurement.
{"formula": "ScRhCuSn", "space_group": "F-43m", "property": "orbital make-up of the electronic states", "method": {"name": "r²SCAN, with Löwdin's projections of the states", "program": "our DFT code", "known_error": "In our tests on 61 crystals, our DFT code and VASP agreed within 0.05 eV on a centre and 1 point on a share nine times in ten, but another choice of orbitals often changes a share by 10 to 60% of itself, and typically moves a centre by 0.1 eV, or by 0.3 for an early metal's d and 0.7 for a metal's p."}, "notes": ["Our DFT code projects the states on free atoms' orbitals, made orthogonal by Löwdin's method, and our own script averages over energy, so counts and shares are approximate.", "A shell's centre is the mean energy of the middle 80% of its filled states, over all its element's atoms, and its marks are the means around their 10% and 90% points. Its count includes its share of the bonds, so a formally empty shell has one too.", "Energies are from the Fermi level, and states are counted down to −12 eV, or −17 for Sc 3d, Sn 5s and Sn 5p. A shell may have gaps between its marks, so its centre is a mean and needn't be a level. Weight in a distant band can pull a mark far out, and the centre too.", "Densities of states are of both spins, and are converged to about 5%, except beside narrow peaks and in dips. Those at the Fermi level are averaged over about 0.1 eV, so beside a steep edge they take in its tail.", "The rest of the states lies in shells that aren't named, such as most elements' outer s, or in no orbital, as between the atoms. Most metals' empty p shells aren't projected on, so their neighbours' counts and shares take in part of that weight.", "The d shell of Sc is wide enough to take in part of the neighbours' states, so its weight in the filled states and at the Fermi level can be too high.", "These states are calculated without spin–orbit coupling, which would split Sn 5p."], "values": {"filled_shells": {"Sc 3d": {"electrons_per_atom": 1.9, "centre_eV": -2.41, "lower_mark_eV": -5.8, "upper_mark_eV": -0.3}, "Rh 4d": {"electrons_per_atom": 8.5, "centre_eV": -2.52, "lower_mark_eV": -4.3, "upper_mark_eV": -1.1}, "Cu 3d": {"electrons_per_atom": 9.7, "centre_eV": -3.45, "lower_mark_eV": -4.2, "upper_mark_eV": -2.5}, "Sn 5s": {"electrons_per_atom": 1.3, "centre_eV": -8.48, "lower_mark_eV": -9.6, "upper_mark_eV": -3.7}, "Sn 5p": {"electrons_per_atom": 3.2, "centre_eV": -3.63, "lower_mark_eV": -5.7, "upper_mark_eV": -0.6}}, "states_at_the_fermi_level_per_eV_per_atom": 0.48, "mean_states_per_eV_per_atom_in_ranges_from_the_fermi_level": {"−1.5 to 0 eV": 0.55, "−0.3 to 0 eV": 0.5, "0 to 0.3 eV": 0.48, "0 to 1.5 eV": 0.33}, "shares_at_the_fermi_level_percent": {"Sc 3d": 34, "Rh 4d": 25, "Sn 5p": 22, "Cu 3d": 8, "Sn 5s": 2, "the rest": 9}, "states_at_the_fermi_level_per_eV_per_atom_of_its_element": {"Sc 3d": 0.65, "Rh 4d": 0.47, "Cu 3d": 0.15, "Sn 5s": 0.033, "Sn 5p": 0.43}}, "structure": {"cell": {"a": 6.4}, "sites": [["Sc", "4a", 0, 0, 0], ["Rh", "4c", 0.25, 0.25, 0.25], ["Cu", "4d", 0.75, 0.75, 0.75], ["Sn", "4b", 0.5, 0.5, 0.5]], "relaxed_in": "r²SCAN", "starting_structure": "a calculated one from the Open Quantum Materials Database"}, "ground_state": {"method": "r²SCAN", "program": "our DFT code", "energy_above_hull_meV_per_atom": 103, "magnetic_order": "none"}, "notes_on_the_results": {"notes": ["Within 1.5 eV of the Fermi level the density of states, per eV and atom and averaged over about 0.1 eV, is highest (0.66) at −0.60 eV. It stays above half of that from −2.53 to +0.53 eV, which reaches beyond those 1.5 eV. Within 1.5 eV of the Fermi level it is lowest (0.19) at +0.80 eV."]}, "run_times": {"this_property": ["Our DFT code, r²SCAN single point with density of states (4 atoms, 10×10×10 k-mesh, 18×18×18 k-mesh for the density of states): 13 s on 4 vCPUs (AMD EPYC)."]}}